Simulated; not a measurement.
{"formula": "NaInSe2", "space_group": "R-3m", "property": "effective masses", "method": {"name": "r²SCAN without spin–orbit coupling or phonons, as the bare bands' conductivity masses, averaged over each edge's carriers at 300 K", "program": "The DFT code and BoltzTraP2 26.3.1", "known_error": "In our tests against HSE06 with spin–orbit coupling, r²SCAN's mean masses were 8% off for the electrons of 12 semiconductors and 13% off for the holes of nine, which were mostly too light."}, "notes": ["A carrier's mass is the harmonic mean over directions.", "The distance to the next band is the least at one k-point, among the states within 0.1 eV of the edge.", "Spin–orbit coupling on its heavy atoms can change the masses markedly.", "Coordinates of k are in the reciprocal axes of the conventional cell.", "The remaining notes are on the crystal's structure and ground state.", "The gap in r²SCAN is typically 20 to 30% too narrow, by our tests."], "values": {"electron_mass_mₑ": 0.37, "electron_masses_by_direction_mₑ": {"in the ab plane": 0.32, "along c": 0.52}, "electron_density_of_states_mass_mₑ": 0.81, "effective_density_of_conduction_states_at_300_K_per_cm3": 1.8e+19, "conduction_bottom_at": "zone-boundary point k = (0, 0.5, 1)", "distance_to_the_next_conduction_band_eV": 2.7, "hole_mass_mₑ": 0.74, "hole_masses_by_direction_mₑ": {"in the ab plane": 0.52, "along c": 4.5}, "hole_density_of_states_mass_mₑ": 4.2, "effective_density_of_valence_states_at_300_K_per_cm3": 2.2e+20, "valence_top_at": "near k = (0, 0.13, 1.04)", "distance_to_the_next_valence_band_eV": 0.0}, "structure": {"cell": {"a": 3.997, "c": 20.886}, "sites": [["Na", "3a", 0, 0, 0], ["In", "3b", 0, 0, 0.5], ["Se", "6c", 0, 0, 0.2405]], "relaxed_in": "r²SCAN", "starting_structure": "a measured one from the Crystallography Open Database"}, "ground_state": {"method": "r²SCAN", "program": "dft", "energy_above_hull_meV_per_atom": 0, "magnetic_order": "none"}, "run_times": {"this_property": ["r²SCAN single point with band energies, 7 runs (4 atoms, 108 k-points): from 5 s (bands at 1 k-point) to 11 s (bands at 320 k-points) on 4 vCPUs (AMD EPYC), summing to 63 s.", "BoltzTraP2, band interpolation and Boltzmann transport (4 atoms, 6 bands, 803 irreducible k-points): 41 s on 4 vCPUs (AMD EPYC).", "Together these used 6.9 vCPU-minutes."]}}